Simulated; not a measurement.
{"fragment": "CH3C(CH2)(CH3)NH2", "formula": "C4H10N", "face": "Ru(0001)", "about": "Part of a network of reactions for the thermal atomic layer deposition of Ru on itself. The slab was cut from the crystal at rev-vdW-DF2's lattice (a = 2.711, c = 4.276 Å), and is 6.4 Å thick, with its lowest 50% of atoms held. In rev-vdW-DF2's tests of this slab with Cl, CO and an adatom, a finer k-mesh than the energies' moved an energy of adsorption by up to 0.01 eV (0.5%), a wider cell (where the site was the same) by 0.01 eV (0.6%), and more held layers by 0.07 eV (3.3%), where the percentages are of those energies' mean size.", "method": "Plane-wave PAW DFT. rev-vdW-DF2 made the structures and vibrations, from starts that learned potentials proposed, and r²SCAN+rVV10, optB88-vdW and RPBE are single points on those structures. optB88-vdW is close kin to rev-vdW-DF2, so their agreement shows little, and RPBE has no dispersion, so it binds large fragments too weakly. A star marks what is adsorbed. Each fragment is alone in its cell on a clean face, where a film that grows is crowded and rough. Energies are electronic, with no zero-point energy unless they say so. The slab is Ru64, with its lowest 32 atoms held, in a cell of 1.02 nm² by 25 Å, with a dipole correction. Its k-mesh is 2×2 shifted for structures and 3×3 shifted for energies, which are extrapolated from a Gaussian smearing of 0.2 eV. Each energy had a search for lower electronic states. rev-vdW-DF2's also tested for a magnet, and the other methods have spin only where it found one. Free molecules and solids were relaxed in rev-vdW-DF2 too, in cells and meshes of their own, and each method has one cutoff for them and the slab. Atoms count as bonded within 1.22 times the sum of their covalent radii plus 0.1 Å, and hollows of different stacking aren't told apart. Wavenumbers are with the slab held still, so by the reduced mass the stretch of a bond to one of its atoms is too low, by up to about half where that atom is much the lighter.", "search": "The learned potential PET-MAD relaxed 112 starts, which were made by docking it at random sites. It then tried 96 changes to the lowest. Another learned potential relaxed 144 more starts. DFT relaxed 4 of the proposed structures.", "known_errors": ["Against 9 binding energies of H, O and small molecules on Ru, Rh and Ir, derived from measurements, the mean absolute error was 0.33 eV (29% of the mean size) in rev-vdW-DF2, 0.49 (43%) in r²SCAN+rVV10, 0.33 (29%) in optB88-vdW and 0.29 (25%) in RPBE. In rev-vdW-DF2, all of them were too strong. RPBE's error is mostly that of NH₃ and two alkanes, which it binds too weakly or not at all. In rev-vdW-DF2, 7 differences between them of over 0.2 eV (0.61 on average) were 25% off, and 100% had the right sign. So rev-vdW-DF2 missed our pass mark (0.2 eV and 25%, with differences under 50% off and 85% right in sign). Trends between faces are barely tested. No measured case had a halogen, a precursor or a large ligand, or was on Mo or a compound.", "A random 75 early fragments were searched again, about three times as hard and from another seed. In rev-vdW-DF2 that found a state over 0.1 eV lower (3% of a mean formation energy) in 6 of them, by at most 0.8 eV. The larger ones among them had had about 50 to 65 starts on PET-MAD, where later ones have 112."], "formation_energy_eV": {"reaction": "4 CH4(g) + NH3(g) → CH3C(CH2)(CH3)NH2* + 4.5 H2(g)", "rev-vdW-DF2": 1.47, "r²SCAN+rVV10": 1.59, "optB88-vdW": 1.52, "RPBE": 3.55, "range": "2.08 eV, 102% of their mean size (0.12 eV without RPBE)", "signs": "agree"}, "in_rev-vdW-DF2": {"bonded": "C to 2 Ru; H to 1 Ru; N to 1 Ru", "bonds_to_the_slab_Å": {"C1–Ru(s)": [2.17, 2.43], "H3–Ru(s)": [1.92], "N13–Ru(s)": [2.19]}, "own_bonds_Å": {"C1–H3": 1.17, "C1–C4": 1.54, "C4–C5": 1.53, "C4–C9": 1.54, "C4–N13": 1.5}, "bader_charge_e": -0.16, "bader_charges_e": {"C1": -0.26, "C4": 0.32, "C5": 0.01, "C9": 0.01, "N13": -0.97}, "work_function_eV": {"clean": 5.3, "with_it": 4.07}, "d_band_centre_of_the_bonded_atoms_when_clean_eV": -1.46, "largest_move_of_a_slab_atom_Å": 0.08, "wavenumbers_cm-1": "64 89 102 163 217 234 246 296 367 379 420 520 552 555 638 744 878 894 924 978 1010 1041 1053 1140 1189 1212 1274 1344 1366 1408 1422 1424 1447 1448 1558 2238 2880 2910 2932 2966 2996 3012 3017 3302 3376", "structure_Å": "C1 0.00 0.00 1.91; H2 -0.29 -0.94 2.41; H3 1.16 -0.15 1.89; C4 -0.19 1.17 2.90; C5 -1.66 1.33 3.31; H6 -2.29 1.60 2.44; H7 -1.77 2.11 4.08; H8 -2.05 0.38 3.71; C9 0.67 0.95 4.15; H10 0.37 0.04 4.67; H11 0.57 1.80 4.85; H12 1.74 0.85 3.88; N13 0.26 2.43 2.22; H14 -0.25 3.25 2.60; H15 1.25 2.60 2.42; Ru(s) -1.12 0.10 0.05; Ru(s) 1.52 0.11 0.02; Ru(s) 0.18 2.50 0.04"}, "run_times": ["a search for a fragment's poses with the learned potential PET-MAD (79 atoms): 735 s on 16 vCPUs (AMD EPYC).", "relaxations with a learned potential, and not DFT (79 atoms): 25 s on one shared H100.", "rev-vdW-DF2 relaxation of a slab, 5 runs (64 to 79 atoms): 29 to 234 s each on 16 vCPUs (AMD EPYC).", "rev-vdW-DF2 single point on a slab, with a search for lower electronic states, 3 runs (64 to 79 atoms): 18 to 319 s each on 16 vCPUs (AMD EPYC).", "r²SCAN+rVV10 single point on a slab, with a search for lower electronic states, 2 runs (64 to 79 atoms): 115 to 167 s each on 16 vCPUs (AMD EPYC).", "optB88-vdW single point on a slab, with a search for lower electronic states, 2 runs (64 to 79 atoms): 35 to 74 s each on 16 vCPUs (AMD EPYC).", "RPBE single point on a slab, with a search for lower electronic states, 2 runs (64 to 79 atoms): 31 to 52 s each on 16 vCPUs (AMD EPYC).", "rev-vdW-DF2 force constants of an adsorbate by finite differences in the DFT code, 3 runs (79 atoms): 484 to 684 s each on 16 vCPUs (AMD EPYC)."]}